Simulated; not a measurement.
{"material": "amorphous SiSnO₄ on Ge", "family": "amorphous insulators on silicon, germanium and other cubic channels", "design": {"channel": "Ge", "host": "Si", "guest": "Sn", "share": 0.5, "nitrogen": 0}, "what": "one cell of amorphous SiSnO₄", "formula": "Sn19O76Si19", "method": "Quenched from the melt with the learned potential PET-MAD, which also gave the vibrations, and relaxed with its cell in r²SCAN (our DFT code). The gap with vibrations is from one snapshot, so its difference from the gap at rest is noisy. A gap is at Γ. It passes over one filled level for every 20 anions, and up to as many empty ones that are spread over fewer than ten atoms. The optical permittivity is from r²SCAN in VASP.", "check_against_measurements": {"summary": "This method failed its check, against internal photoemission from one group on 12 channels and photoemission from seven groups on silicon. Between channels, a change in the insulator's conduction edge over the channel's valence edge was 0.68 eV off (root mean square), where 0.5 was allowed and predicting no change gives 0.70. A change of insulator was 0.69 eV off for electrons, against 0.64, and 0.87 for holes, against 0.92. Without silica, both were about twice as far off as predicting no change. Against internal photoemission, the conduction edges of insulators other than silica lay 0.5 eV too low on silicon, on average, and 0.5 eV too high on germanium. Barriers for holes were 0.7 eV too high on average, and Al₂O₃'s and HfO₂'s on silicon 0.9 to 2.3 eV too high. Nine of the alloy channels weren't compared, SiGe among them. The channel's gap, which the barrier for electrons subtracts, is unchecked, as are the density, the permittivity and the bonds.", "properties": {}}, "caveats": ["By our own rule, a cell is partly crystallised if its cations' strongest Bragg peak is over half a perfect crystal's. Glassy ones have 0.15 to 0.4 of it, and some lie between.", "The hybrid's gaps of these glasses can miss those of real films by about 2 eV either way. Silica's is 9.9 eV against a measured 8.9 (Afanas'ev and Stesmans, 2000)."], "quench_ps": 14.1, "partly_crystallised": false, "density_g_cm3": 3.761, "optical_permittivity_zz": 2.648, "gap_ev": {"r2scan": 2.703, "hse06": 3.801, "dielectric_dependent_pbe0": 5.822, "dielectric_dependent_pbe0_with_vibrations": 5.552}, "cations": {"Si": {"anions_around": 4.0, "median_bond_angstrom": 1.624}, "Sn": {"anions_around": 5.053, "median_bond_angstrom": 2.001}}, "largest_force_left_ev_angstrom": 0.044, "structure_from_learned_potential": {"lattice_angstrom": [[12.011, 0.0, 0.0], [0.0, 12.011, 0.0], [0.0, 0.0, 12.011]], "sites_fractional": [["Si", 0.7922, 0.6546, 0.9016], ["O", 0.2411, 0.5341, 0.8826], ["O", 0.5824, 0.857, 0.7301], ["O", 0.2572, 0.2084, 0.5891], ["O", 0.3452, 0.213, 0.0826], ["O", 0.8531, 0.775, 0.8882], ["Si", 0.8657, 0.8597, 0.4921], ["Si", 0.5816, 0.3512, 0.2298], ["O", 0.5783, 0.4203, 0.114], ["Sn", 0.1438, 0.8017, 0.4948], ["O", 0.2673, 0.5198, 0.1069], ["O", 0.5767, 0.0618, 0.8705], ["Sn", 0.369, 0.4626, 0.8063], ["O", 0.7789, 0.1779, 0.5738], ["O", 0.3687, 0.3006, 0.7864], ["O", 0.0147, 0.2876, 0.3258], ["O", 0.6695, 0.8431, 0.1915], ["Sn", 0.0921, 0.0138, 0.0627], ["O", 0.7652, 0.6618, 0.2548], ["O", 0.9863, 0.9248, 0.9821], ["Sn", 0.4448, 0.7192, 0.3964], ["Si", 0.9349, 0.4857, 0.0014], ["O", 0.7205, 0.5813, 0.4795], ["O", 0.0203, 0.0972, 0.1816], ["Si", 0.7932, 0.3316, 0.8851], ["Sn", 0.2969, 0.6755, 0.6602], ["O", 0.2352, 0.9689, 0.1222], ["O", 0.4207, 0.8884, 0.3017], ["O", 0.7872, 0.7914, 0.577], ["O", 0.5388, 0.2586, 0.9689], ["O", 0.4247, 0.0519, 0.6936], ["O", 0.667, 0.4144, 0.3118], ["O", 0.8943, 0.7648, 0.1056], ["O", 0.7508, 0.0477, 0.1855], ["Sn", 0.558, 0.7039, 0.7997], ["Sn", 0.4606, 0.9336, 0.8293], ["O", 0.1735, 0.8597, 0.347], ["O", 0.5859, 0.6691, 0.6239], ["O", 0.3485, 0.8421, 0.711], ["Si", 0.0779, 0.1682, 0.2806], ["Si", 0.5694, 0.3881, 0.9837], ["O", 0.731, 0.654, 0.025], ["Sn", 0.4714, 0.1182, 0.0144], ["O", 0.1428, 0.7242, 0.641], ["O", 0.8692, 0.988, 0.544], ["O", 0.4049, 0.1008, 0.2467], ["Sn", 0.3633, 0.9478, 0.5797], ["Si", 0.1967, 0.4811, 0.9967], ["O", 0.8201, 0.3609, 0.756], ["O", 0.301, 0.7171, 0.4931], ["Si", 0.6881, 0.1251, 0.2756], ["Si", 0.6826, 0.9555, 0.1155], ["Sn", 0.2739, 0.8479, 0.221], ["Sn", 0.0911, 0.4405, 0.3611], ["O", 0.8907, 0.5629, 0.9001], ["Si", 0.715, 0.7838, 0.3022], ["O", 0.4056, 0.0506, 0.4576], ["O", 0.4341, 0.3222, 0.5413], ["Sn", 0.4308, 0.2147, 0.6635], ["Sn", 0.9037, 0.21, 0.4546], ["Si", 0.8759, 0.8501, 0.9983], ["O", 0.2123, 0.3486, 0.9799], ["Sn", 0.7968, 0.4834, 0.3774], ["O", 0.1672, 0.5712, 0.2964], ["O", 0.1476, 0.1421, 0.9788], ["O", 0.4718, 0.8393, 0.5159], ["O", 0.0661, 0.5012, 0.0188], ["O", 0.829, 0.3647, 0.4955], ["O", 0.61, 0.4468, 0.6126], ["O", 0.7548, 0.2011, 0.8885], ["O", 0.2007, 0.1468, 0.3488], ["O", 0.8067, 0.8563, 0.3681], ["O", 0.5596, 0.0006, 0.0877], ["O", 0.6915, 0.4072, 0.9289], ["O", 0.4572, 0.3438, 0.2792], ["O", 0.6245, 0.2239, 0.2072], ["Sn", 0.3269, 0.2451, 0.2667], ["O", 0.2518, 0.3625, 0.3646], ["O", 0.6993, 0.628, 0.811], ["Sn", 0.7249, 0.331, 0.6284], ["O", 0.5936, 0.0438, 0.3345], ["O", 0.8987, 0.3591, 0.9677], ["O", 0.6505, 0.9923, 0.5502], ["O", 0.985, 0.8069, 0.481], ["O", 0.4867, 0.4734, 0.9203], ["O", 0.9475, 0.5201, 0.3418], ["O", 0.4159, 0.6243, 0.7663], ["O", 0.6135, 0.7625, 0.3891], ["O", 0.4942, 0.5717, 0.4569], ["O", 0.014, 0.0921, 0.3883], ["O", 0.7521, 0.0461, 0.738], ["O", 0.4926, 0.7968, 0.9186], ["Si", 0.6021, 0.5614, 0.54], ["Si", 0.4604, 0.0199, 0.3373], ["O", 0.6095, 0.2205, 0.7145], ["O", 0.1694, 0.2508, 0.1784], ["O", 0.1238, 0.4398, 0.5206], ["O", 0.3581, 0.6816, 0.2565], ["Si", 0.7604, 0.0456, 0.6033], ["O", 0.764, 0.9242, 0.0129], ["Si", 0.8184, 0.6535, 0.1286], ["Si", 0.2449, 0.6167, 0.1987], ["Sn", 0.6291, 0.8284, 0.5703], ["Si", 0.215, 0.2342, 0.0471], ["O", 0.1956, 0.9627, 0.556], ["O", 0.0185, 0.206, 0.5742], ["O", 0.3028, 0.4991, 0.6505], ["O", 0.3679, 0.0251, 0.9282], ["Si", 0.6725, 0.131, 0.8075], ["O", 0.1997, 0.7271, 0.135], ["O", 0.8811, 0.5336, 0.1178], ["Sn", 0.2744, 0.3742, 0.535], ["Sn", 0.1401, 0.1168, 0.5096], ["O", 0.7789, 0.1792, 0.3546]]}, "structure_after_r2scan": {"lattice_angstrom": [[11.952, 0.083, -0.353], [0.083, 11.687, -0.129], [-0.353, -0.129, 12.672]], "sites_fractional": [["Si", 0.7942, 0.6624, 0.9205], ["O", 0.2544, 0.5415, 0.8785], ["O", 0.5947, 0.8557, 0.7438], ["O", 0.26, 0.213, 0.5918], ["O", 0.3692, 0.2042, 0.0773], ["O", 0.8357, 0.7934, 0.9124], ["Si", 0.8545, 0.8501, 0.4955], ["Si", 0.572, 0.3719, 0.2234], ["O", 0.5772, 0.4236, 0.1066], ["Sn", 0.1327, 0.7999, 0.4911], ["O", 0.2883, 0.5265, 0.0942], ["O", 0.5891, 0.062, 0.8616], ["Sn", 0.3729, 0.459, 0.8043], ["O", 0.798, 0.1792, 0.5909], ["O", 0.3898, 0.2956, 0.7764], ["O", 0.9953, 0.2743, 0.3246], ["O", 0.6803, 0.8518, 0.1907], ["Sn", 0.0998, 0.0277, 0.0657], ["O", 0.7839, 0.6638, 0.2515], ["O", 0.9954, 0.9279, 0.9899], ["Sn", 0.4461, 0.7175, 0.3909], ["Si", 0.9551, 0.493, 0.0029], ["O", 0.7071, 0.5861, 0.4799], ["O", 0.013, 0.1065, 0.1703], ["Si", 0.8016, 0.3403, 0.8887], ["Sn", 0.3044, 0.6667, 0.6451], ["O", 0.2323, 0.956, 0.1295], ["O", 0.3949, 0.8873, 0.312], ["O", 0.7946, 0.783, 0.5872], ["O", 0.5512, 0.2655, 0.9565], ["O", 0.431, 0.0404, 0.679], ["O", 0.6681, 0.4315, 0.2979], ["O", 0.9058, 0.7742, 0.1143], ["O", 0.7341, 0.0664, 0.2187], ["Sn", 0.5595, 0.698, 0.8038], ["Sn", 0.4633, 0.9367, 0.8158], ["O", 0.1452, 0.8445, 0.3465], ["O", 0.597, 0.6674, 0.6363], ["O", 0.3626, 0.8304, 0.6968], ["Si", 0.0254, 0.1354, 0.2938], ["Si", 0.5798, 0.3972, 0.9811], ["O", 0.7431, 0.6512, 0.0376], ["Sn", 0.487, 0.1225, 0.9943], ["O", 0.147, 0.7102, 0.6215], ["O", 0.869, 0.9804, 0.5498], ["O", 0.3661, 0.1092, 0.2679], ["Sn", 0.3686, 0.924, 0.5667], ["Si", 0.2188, 0.4841, 0.986], ["O", 0.8183, 0.3746, 0.7666], ["O", 0.3115, 0.7482, 0.4959], ["Si", 0.6539, 0.1362, 0.2958], ["Si", 0.6907, 0.9721, 0.1314], ["Sn", 0.246, 0.8367, 0.2328], ["Sn", 0.0852, 0.4203, 0.3522], ["O", 0.9029, 0.5793, 0.9142], ["Si", 0.7031, 0.7731, 0.2921], ["O", 0.3827, 0.0459, 0.4627], ["O", 0.4411, 0.3128, 0.5371], ["Sn", 0.4416, 0.2079, 0.6561], ["Sn", 0.8819, 0.2041, 0.4535], ["Si", 0.8819, 0.8649, 0.0171], ["O", 0.2479, 0.3495, 0.9617], ["Sn", 0.7919, 0.4866, 0.3887], ["O", 0.1662, 0.5196, 0.2621], ["O", 0.1602, 0.1466, 0.9822], ["O", 0.5026, 0.8397, 0.5023], ["O", 0.0884, 0.4982, 0.007], ["O", 0.8267, 0.369, 0.505], ["O", 0.6135, 0.4441, 0.6117], ["O", 0.7654, 0.2062, 0.8855], ["O", 0.1495, 0.1039, 0.3474], ["O", 0.769, 0.8423, 0.3894], ["O", 0.5694, 0.0121, 0.0828], ["O", 0.7055, 0.4155, 0.9428], ["O", 0.4453, 0.3901, 0.2638], ["O", 0.5877, 0.2323, 0.2223], ["Sn", 0.3328, 0.2698, 0.2509], ["O", 0.244, 0.321, 0.3732], ["O", 0.7032, 0.6266, 0.8295], ["Sn", 0.7346, 0.3333, 0.6359], ["O", 0.564, 0.0467, 0.3414], ["O", 0.9141, 0.365, 0.9648], ["O", 0.6541, 0.9979, 0.5697], ["O", 0.9718, 0.7948, 0.4717], ["O", 0.4987, 0.4836, 0.9121], ["O", 0.9417, 0.5097, 0.3494], ["O", 0.4248, 0.6137, 0.751], ["O", 0.5882, 0.719, 0.3234], ["O", 0.4799, 0.577, 0.4783], ["O", 0.9326, 0.0754, 0.3609], ["O", 0.7705, 0.0447, 0.744], ["O", 0.4859, 0.7986, 0.905], ["Si", 0.5992, 0.5626, 0.5478], ["Si", 0.4312, 0.0228, 0.3455], ["O", 0.6207, 0.2171, 0.7111], ["O", 0.1976, 0.2833, 0.1542], ["O", 0.1405, 0.4585, 0.4972], ["O", 0.3367, 0.6707, 0.2705], ["Si", 0.7724, 0.0455, 0.616], ["O", 0.7855, 0.9569, 0.0462], ["Si", 0.8384, 0.6564, 0.1353], ["Si", 0.2389, 0.5989, 0.1928], ["Sn", 0.6399, 0.8306, 0.5981], ["Si", 0.2406, 0.2418, 0.0389], ["O", 0.1954, 0.956, 0.5533], ["O", 0.0236, 0.1965, 0.544], ["O", 0.2983, 0.4891, 0.6504], ["O", 0.3756, 0.0356, 0.907], ["Si", 0.6848, 0.1306, 0.8052], ["O", 0.1752, 0.7119, 0.1459], ["O", 0.9138, 0.5399, 0.1181], ["Sn", 0.2817, 0.3722, 0.5278], ["Sn", 0.1573, 0.1154, 0.5027], ["O", 0.7261, 0.1997, 0.3887]]}, "run_times": ["r²SCAN and HSE06 on the channel's crystal in our DFT code (8 atoms): 44 s on 16 vCPUs (Intel Xeon).", "melt, quench and vibrations of the glass with PET-MAD, 6 runs (114 atoms): 2,376 to 2,597 s each on 4 vCPUs (AMD EPYC).", "r²SCAN relaxation of the glass in our DFT code, 6 runs (114 atoms): 171 to 1,532 s each on 16 vCPUs (AMD EPYC, Intel Xeon).", "levels of the glass in our DFT code, once with HSE06 and twice with dielectric-dependent PBE0, 6 runs (114 atoms): 334 to 746 s each on 16 vCPUs (AMD EPYC, Intel Xeon).", "melt and quench of the insulator on the channel with PET-MAD, 10 runs (242 atoms): 698 to 1,727 s each on 16 vCPUs (AMD EPYC, Intel Xeon).", "r²SCAN relaxation of the stack in our DFT code, 10 runs (242 atoms): 333 to 1,221 s each on 16 vCPUs (AMD EPYC, Intel Xeon)."]}